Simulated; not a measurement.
{"formula": "Sr6TiIr2O12", "space_group": "C2/m", "property": "Mössbauer parameters", "of": {"nucleus": "193Ir"}, "method": {"name": "r²SCAN", "program": "dft", "known_error": "These runs use the DFT code's usual PAW data, as the ground state did."}, "notes": ["The hyperfine field rests on the calculated magnetic order, leaves out its orbital and dipolar parts, which can be as large, and isn't given as a value. It has hardly been tested at this nucleus, and may be several times off.", "Spin–orbit coupling is left out, which can move the gradients at and beside Ir. In our tests it moved some heavy elements' by next to nothing, and Bi's in Bi₂Se₃ by over half.", "The gradients are those of the magnetic state, whose order, uneven filling of the orbitals or slight distortion can give a site a gradient or an asymmetry that the structure's symmetry forbids.", "The gradient at Ir depends on how its open d shell is filled, which spin–orbit coupling, left out here, can change. In our tests on four salts of Fe with nearly degenerate d orbitals, the splittings were mostly 1.6 to 3 times too large.", "The remaining notes are on the crystal's structure and ground state.", "Without a U, r²SCAN can turn an insulating oxide or halide with moments into a metal.", "The magnetic orders were compared without spin–orbit coupling, which is strong on Ir, and can change which is lowest.", "r²SCAN can give a metal moments that are too large, or that the real one lacks, and can choose the wrong order."], "caution": "The crystal's structure or ground state is in some doubt; see the notes after the results.", "values": {"sites": {"Ir": {"isomer_shift_mm_per_s": -1.0, "quadrupole_splitting_mm_per_s": 2.26, "Vzz_1e21_V_per_m2": 13.7, "asymmetry": 0.64, "Vzz_axis": "towards a neighbouring O", "contact_hyperfine_field_T": null}}}, "structure": {"cell": {"a": 16.535, "b": 5.509, "c": 6.907, "beta": 113.51}, "sites": [["Sr", "4i", 0.1177, 0, 0.7069], ["Sr", "4i", 0.2154, 0, 0.2917], ["Sr", "4i", 0.4514, 0, 0.7074], ["Ti", "2a", 0, 0, 0], ["Ir", "4i", 0.3341, 0, 0.9997], ["O", "4e", 0.25, 0.25, 0], ["O", "4i", 0.0527, 0, 0.3171], ["O", "4i", 0.2806, 0, 0.6743], ["O", "4i", 0.3891, 0, 0.3246], ["O", "8j", 0.0822, 0.248, 0.0003]], "relaxed_in": "r²SCAN", "starting_structure": "a guess, made by putting other elements into another crystal's structure, and relaxing or resizing it with learned potentials"}, "ground_state": {"method": "r²SCAN", "program": "dft", "energy_above_hull_meV_per_atom": 0, "magnetic_order": "ferromagnetic"}, "notes_on_the_results": {"notes": ["The parameters are for atoms at rest. Velocities are for the γ ray of 73 keV. The splitting has the sign of eQVzz, for the ground level's tabulated quadrupole moment Q of +751 mb (Stone, IAEA, INDC(NDS)-0833, 2021).", "At Ir the calculation gives a contact hyperfine field of −34.7 T, counted as positive along the crystal's net spin moment.", "By Löwdin's projections in the DFT code, Ir's d orbitals hold 7.02 electrons, and dxy + dx²−y² − (dxz + dyz)/2 − dz² is +0.30, with z along the axis of Vzz. These counts move charge from anions to cations, so they compare only between sites with like neighbours, and to about 0.03 electron. A positive imbalance makes Vzz more positive, but uneven p orbitals, which aren't counted, often outweigh it.", "The isomer shift is against Ir metal, from the density at the nucleus by a straight line that is fitted to the measured shifts of 7 sites. So few sites make the known error itself unsure, and five of them are complex ions, which we calculated in salts of our own choice.", "The remaining notes are on the crystal's structure and ground state.", "A distortion to a lower symmetry strains the crystal by up to 0.8% and shifts atoms by up to 0.03 Å, which is averaged out in the structure that is given.", "The ground state's Fermi level lies about 0.5 eV below a gap of about 0.7 eV, with 2 holes between them for every 21 atoms.", "We don't give the band gap with spin–orbit coupling, which is in doubt."]}, "run_times": {"this_property": ["r²SCAN single point with electric field gradients (84 atoms, 112 k-points, spin-polarised): 5.8 min on 60 vCPUs (Intel Xeon).", "r²SCAN single point with electric field gradients on a coarser k-mesh as a check (84 atoms, 60 k-points, spin-polarised): 4.0 min on 16 vCPUs (Intel Xeon).", "r²SCAN single point (84 atoms, 105 k-points, spin-polarised): 17 min on 32 vCPUs (AMD EPYC).", "Together these used 16 vCPU-hours."]}}